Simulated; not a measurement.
{"step": "TaCl5* + H* → TaCl4* + HCl*", "face": "Al₃Ta(110)", "about": "Part of a network of reactions for the thermal atomic layer deposition of Al3Ta on itself. The slab was cut from the crystal at rev-vdW-DF2's lattice (a = 3.846, c = 8.550 Å), and is 8.1 Å thick, with its lowest 57% of atoms held and Al outermost. In rev-vdW-DF2 it had the lowest surface energy of 23 endings of 9 low-index faces that aren't polar, each in its smallest cell, at chemical potentials midway between those of the film's equilibria with its two neighbouring solids. In rev-vdW-DF2's tests of this slab with Cl, CO and an adatom, a finer k-mesh than the energies' moved an energy of adsorption by up to 0.01 eV (0.7%), a wider cell (where the site was the same) by 0.01 eV (0.6%), and more held layers by 0.04 eV (2.3%), where the percentages are of those energies' mean size.", "method": "Plane-wave PAW DFT in our DFT code. rev-vdW-DF2 made the structures and vibrations, from starts that learned potentials proposed, and r²SCAN+rVV10, optB88-vdW and RPBE are single points on those structures. optB88-vdW is close kin to rev-vdW-DF2, so their agreement shows little, and RPBE has no dispersion, so it binds large fragments too weakly. A star marks what is adsorbed. Each fragment is alone in its cell on a clean face, where a film that grows is crowded and rough. Energies are electronic, with no zero-point energy unless they say so. The slab is Al66Ta18, with its lowest 48 atoms held, in a cell of 1.40 nm² by 25 Å, with a dipole correction. Its k-mesh is 2×2 shifted for structures and 3×3 for energies, which are extrapolated from a Gaussian smearing of 0.2 eV. Each energy had a search for lower electronic states. rev-vdW-DF2's also tested for a magnet, and the other methods have spin only where it found one. Wavenumbers are with the slab held still, so by the reduced mass the stretch of a bond to one of its atoms is too low, by up to about half where that atom is much the lighter. Reactants and products are each at their lowest found, and apart, from runs that aren't among those timed here. For a metal complex that any cycle doses, a whole silane, H2, O2, O3 and N2O, that is only among the forms in which it lands from the gas. Atoms count as bonded within 1.22 times the sum of their covalent radii plus 0.1 Å, and hollows of different stacking aren't told apart.", "search": "The learned potential PET-MAD began 36 scans and 80 guesses with the bonds half made, and refined the lowest. Another learned potential climbed from 32 copies of the lowest tops. DFT tried 2 of the lowest paths, and a lower one may exist. Moves between sites and conformers are taken to be faster than the step. One calculator jumped between all these structures, which is the likely cause of any warning on its trajectory's energy.", "known_errors": ["Against 15 barriers of small molecules on Ru, Rh, Ir and NiAl, derived from measurements (three are those of functionals that match molecular beams, one of them RPBE), the mean absolute error was 0.41 eV (46% of the mean size) in rev-vdW-DF2, 0.50 (55%) in r²SCAN+rVV10, 0.35 (39%) in optB88-vdW and 0.16 (18%) in RPBE. On average rev-vdW-DF2 put the 7 from the gas 0.56 eV (77%) too low, the 5 splittings on the surface 0.29 eV (31%) too low and the 3 recombinations 0.28 eV (22%) too high. In rev-vdW-DF2, 29 differences between them of over 0.2 eV (0.87 on average) were 58% off, and 86% had the right sign. So rev-vdW-DF2 missed our pass mark (0.2 eV and 25%, with differences under 50% off and 85% right in sign). RPBE met it. Trends between faces are barely tested. No measured case had a halogen, a precursor or a large ligand, or was on Mo or a silicide.", "In all 26 whole reactions that were checked against tabulated enthalpies (of metal halides, carbonyls and RuO₄), all four methods put the way from the gaseous precursor to the film too far uphill, by a mean 1.6 to 1.9 eV a molecule (47% to 57% of the mean size). Their spread doesn't show this error, and how it's shared among the steps is unknown.", "A random 162 steps were searched again on PET-MAD alone, about three times as hard and from another seed. In rev-vdW-DF2 its top was over 0.1 eV lower (about 14% of a typical barrier) in 24, and that much higher in 11. Only 10 of the lower ones were converged saddles that lead to the products, and those were at most 0.5 eV lower.", "As a test of the program alone, VASP made r²SCAN+rVV10 single points on the same structures for 1099 steps of smaller fragments without spin. Its barriers differed from our DFT code's by a mean 0.004 eV (0.6% of their mean size), and by at most 0.03."], "outcome": "On the lowest proposed path DFT couldn't converge this step's saddle, so the barrier is only an estimate, which may be too high or too low. The top is no stationary point: DFT relaxed it with its reacting coordinates held where PET-MAD's path was highest, and with springs on any other bond within the adsorbate that was about to part. An earlier saddle, 0.06 eV lower in rev-vdW-DF2, changes how the reactants are bound, and this top is from a further search that began beyond it. ", "reaction_energy_eV": {"rev-vdW-DF2": 0.32, "r²SCAN+rVV10": 0.46, "optB88-vdW": 0.41, "RPBE": 0.2, "range": "0.26 eV, 75% of their mean size (0.14 eV without RPBE)", "signs": "agree"}, "in_rev-vdW-DF2": {"apart": {"TaCl5*": "Ta to 4 Al and 1 Ta; Cl to 1 Al (×4)", "H*": "H to 2 Al", "TaCl4*": "Ta to 4 Al and 1 Ta; Cl to 1 Al (×4)", "HCl*": "no bond to the slab"}, "at_the_top": {"bonds_to_the_slab_Å": {"Ta1–Ta(s)": [2.75], "Ta1–Al(s)": [2.98, 3.02, 3.21, 3.25], "Cl3–Al(s)": [2.31], "Cl4–Al(s)": [2.31], "Cl5–Al(s)": [2.35], "Cl6–Al(s)": [2.36], "H7–Ta(s)": [1.92], "H7–Al(s)": [1.94]}, "own_bonds_Å": {"Ta1–Cl2": 2.63, "Ta1–Cl3": 2.58, "Ta1–Cl4": 2.57, "Ta1–Cl5": 2.58, "Ta1–Cl6": 2.58}, "bader_charge_e": -2.99, "bader_charges_e": {"Ta1": 1.26, "Cl2": -0.65, "Cl3": -0.72, "Cl4": -0.72, "Cl5": -0.73, "Cl6": -0.73, "H7": -0.7}, "work_function_eV": {"clean": 4.01, "with_it": 4.38}, "d_band_centre_of_the_bonded_atoms_when_clean_eV": 0.47, "largest_move_of_a_slab_atom_Å": 0.25, "wavenumbers_cm-1": "29 51 61 83 118 119 132 150 156 195 204 210 216 227 250 255 261 264 365 621 1263", "structure_Å": "Ta1 0.00 0.00 1.72; Cl2 2.60 0.09 2.09; Cl3 0.76 2.38 2.36; Cl4 0.88 -2.32 2.38; Cl5 -1.97 -1.56 2.34; Cl6 -2.03 1.45 2.33; H7 5.00 0.76 0.47; Ta(s) -0.30 -0.03 -1.02; Al(s) 1.07 -2.29 0.07; Al(s) -1.77 2.12 0.09; Al(s) -1.77 -2.19 0.09; Al(s) 1.04 2.24 0.06; Ta(s) 5.09 -0.03 -1.27; Al(s) 3.72 2.13 -0.04"}}, "doubts": ["Some of these results are doubtful; see the notes after them."], "notes_on_the_results": {"doubts": ["TaCl4* had the program's warning on its electronic state: unconfirmed state."]}, "run_times": ["a search for a fragment's poses with the learned potential PET-MAD (90 atoms): 1,023 s on 16 vCPUs (Intel Xeon).", "a search for a step's saddles with the learned potential PET-MAD, 2 runs (91 atoms): 4,169 to 5,227 s each on 16 vCPUs (AMD EPYC, Intel Xeon).", "rev-vdW-DF2 search for a saddle and its ends in our DFT code, with the learned potential PET-MAD choosing the steps, 2 runs (91 atoms): 2,878 to 14,566 s each on 16 vCPUs (AMD EPYC, Intel Xeon).", "rev-vdW-DF2 relaxation of a slab in our DFT code (84 atoms): 35 s on 16 vCPUs (AMD EPYC).", "rev-vdW-DF2 single point on a slab in our DFT code, with a search for lower electronic states, 3 runs (84 to 91 atoms): 18 to 327 s each on 16 vCPUs (AMD EPYC).", "r²SCAN+rVV10 single point on a slab in our DFT code, with a search for lower electronic states, 2 runs (84 to 91 atoms): 126 to 420 s each on 16 vCPUs (AMD EPYC, Intel Xeon).", "optB88-vdW single point on a slab in our DFT code, with a search for lower electronic states, 2 runs (84 to 91 atoms): 29 to 63 s each on 16 vCPUs (AMD EPYC, Intel Xeon).", "RPBE single point on a slab in our DFT code, with a search for lower electronic states, 2 runs (84 to 91 atoms): 28 to 67 s each on 16 vCPUs (AMD EPYC).", "searches for saddles and their ends with a learned potential, and not DFT (91 atoms): 8 s on one shared H100.", "rev-vdW-DF2 force constants of an adsorbate by finite differences in our DFT code, 2 runs (91 atoms): 666 to 785 s each on 16 vCPUs (AMD EPYC, Intel Xeon)."]}